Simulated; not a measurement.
{"material": "amorphous SiO₂/largely crystalline HfO₂ with an oxide layer of 75% Ge and 25% Sc", "family": "dipole layers between amorphous silica and largely crystalline hafnia", "design": {"dopant": "Ge", "codopant": "Sc", "share": 25}, "added_cations_1e14_per_cm2": {"Ge": 5.44, "Sc": 1.81}, "method": "Learned potentials made this structure. NEP89 quenched the two films, and PET-MAD relaxed them, and then, with every mass set to 25 u, melted the middle of the stack at 5000 K, held it at 3200 K for 4.5 ps, cooled it to 1400 K in 9 ps and then to 100 K, and relaxed it. r²SCAN at 500 eV (PAW, Γ point, dipole correction) then relaxed it for up to 12 steps, towards 0.12 eV/Å. Atoms tagged 0 stayed where the potentials put them, and those tagged 2 moved as one body. The undoped stacks' and crystalline oxides' values were calculated beforehand in the DFT code, with the same PAW files. A threshold shift is the vacuum step of a blank, which is the same stack with a layer of HfO₂, less this stack's.", "check_against_measurements": "This method missed its check: for six elements, differences between mean shifts were 0.32 V off, where 0.25 was allowed and predicting no change gives 0.44. That supports a large change's direction, and not its size. The other quantities are unchecked. No measured shift was compared for Ge. Measured with Sc alone, in other stacks: −0.05 V for a whole film of its oxide, with fixed charge taken out (Adachi et al., ECS Transactions 11(4), 157, 2007).", "limits": "There is no silicon channel, gate metal or fixed charge, and the layer was put at the interface by hand. The potentials have no explicit long-range electrostatics. PET-MAD's energies favour large dipoles more than r²SCAN's do, so it probably exaggerates differences between layers. The slab's free faces can set its gap. The melt's height is fixed by an assumed volume for each oxide, which the added thickness mostly repeats.", "note": "This is one small glass. Its step scatters from glass to glass by 0.6 to 1.2 V, depending on the layer, so only the mean of many is a prediction. A state's shares are as the DFT code divides it among the atoms, and another division would give other shares.", "zero_of_the_shifts": "The blank only adds HfO₂ to HfO₂, which should shift nothing, yet its vacuum step lies 0.26 ± 0.05 V from that of the stack with no layer, for an unknown cause. So the zero of these shifts is unsure by about that much, and those from the blank were mostly more negative than the measured ones. This layer's mean shift is negative from the blank and positive from the stack with no layer, so the calculation doesn't show which way it moves a threshold.", "threshold_shift_of_all_cells_V": {"mean": -0.176, "standard_error": 0.079, "cells": 125, "mean_from_the_stack_with_no_layer": 0.093}, "r2SCAN": {"vacuum_step_hafnia_less_silica_eV": -0.687, "slab_gap_eV": 3.695, "highest_filled_state_shares": {"O": 0.95, "Si": 0.0, "Hf": 0.05, "Ge": 0.0, "Sc": 0.0}, "lowest_empty_state_shares": {"O": 0.57, "Si": 0.02, "Hf": 0.07, "Ge": 0.33, "Sc": 0.02}, "threshold_shift_V": -0.94, "largest_force_left_eV_per_angstrom": 0.08, "dopants": {"Ge": {"effective_coordination_number": 4.5, "oxygen_bond_angstrom": 1.82, "share_of_its_oxygens_on_Si": 0.09, "share_of_its_oxygens_on_Hf": 0.68}, "Sc": {"effective_coordination_number": 4.02, "oxygen_bond_angstrom": 2.068, "share_of_its_oxygens_on_Si": 0.33, "share_of_its_oxygens_on_Hf": 0.44}}, "Si_O_Si_bridges": 46, "oxygens_on_one_Si": 5, "O_O_bonds": 0}, "structure_from_the_learned_potentials": {"cell_angstrom": [10.5, 10.5, 29.0], "elements": "O O O Si O Si Si Si O O O O O O Si O Si Si O O O O O O Si O Si O O Si Si Si O Si O O O Si Si O O O O O O O O Si O O O Si O Si O O O O O O Si O Si O Si O Si O Si O Si O O O O O O O Hf O O O O O O Hf Hf Hf O Hf O Hf O O Hf O O O O O O O O O O Hf O O Hf O O O O Hf O Hf Hf O O O O Hf O Hf O O Hf O O O Hf Hf O O Hf Hf Hf Hf O Hf Hf O O Hf O Ge O Ge O O O O O Sc O Ge O O Ge Ge Ge O O O O Sc O", "tags": "10100011111111100111100011000101010111110011101110101110000000100111000011211211212212221111122212121121122211221111222221211221111121222221222111111111111111111111111", "positions_angstrom": [[5.962, 7.585, 11.818], [4.009, 0.845, 5.877], [2.352, 1.194, 12.865], [4.506, 9.771, 5.992], [3.148, 3.468, 6.345], [2.521, 4.906, 6.941], [3.253, 4.975, 9.916], [9.238, 2.946, 9.362], [2.33, 6.332, 14.847], [9.71, 5.091, 11.399], [9.103, 1.96, 13.068], [10.331, 9.952, 11.806], [1.742, 5.179, 10.503], [7.934, 6.268, 13.032], [6.064, 0.48, 11.141], [4.399, 2.02, 8.237], [7.486, 9.611, 6.184], [4.179, 2.064, 9.804], [10.344, 7.817, 15.83], [3.176, 0.919, 10.369], [8.154, 8.82, 12.568], [7.993, 0.663, 6.042], [10.472, 0.589, 6.427], [8.596, 8.468, 5.769], [7.112, 7.687, 12.973], [7.137, 5.723, 10.549], [9.773, 7.464, 6.325], [3.448, 8.718, 5.281], [9.188, 4.302, 8.455], [3.185, 0.255, 11.845], [3.411, 1.947, 6.94], [8.134, 5.236, 11.749], [0.634, 7.739, 5.436], [1.746, 2.52, 13.604], [2.069, 1.305, 7.598], [5.811, 9.781, 9.981], [0.762, 7.838, 13.158], [8.794, 9.653, 11.365], [0.594, 4.212, 11.145], [8.179, 2.91, 10.583], [2.666, 6.396, 6.233], [0.243, 10.16, 8.822], [8.842, 8.773, 9.998], [3.626, 3.468, 10.337], [1.127, 3.557, 12.519], [9.349, 5.873, 6.252], [5.665, 1.812, 10.316], [0.968, 8.75, 11.836], [0.762, 8.006, 10.382], [8.902, 1.745, 8.321], [4.784, 0.076, 12.256], [9.834, 4.478, 6.966], [4.377, 5.924, 10.588], [7.892, 2.397, 12.122], [0.2, 3.016, 10.093], [1.863, 9.152, 7.121], [10.144, 7.732, 7.902], [6.03, 9.548, 5.411], [9.42, 3.087, 6.161], [0.948, 4.583, 7.115], [9.185, 1.55, 6.72], [3.348, 5.159, 8.298], [5.79, 6.698, 10.43], [7.209, 9.273, 7.746], [2.166, 7.961, 6.007], [7.787, 0.399, 11.124], [10.278, 8.638, 9.234], [7.556, 3.986, 12.66], [1.078, 0.036, 7.483], [4.611, 9.432, 7.59], [5.838, 8.989, 8.544], [5.655, 7.423, 8.933], [2.939, 7.993, 19.808], [5.847, 7.757, 20.054], [1.702, 4.351, 23.666], [1.182, 1.285, 17.752], [0.298, 6.452, 18.088], [4.141, 0.842, 23.716], [2.326, 2.728, 16.395], [8.272, 4.46, 19.321], [1.737, 2.604, 21.71], [6.872, 2.771, 14.996], [1.701, 0.851, 23.663], [6.954, 7.845, 23.667], [8.274, 0.595, 19.143], [5.579, 4.345, 22.193], [0.331, 4.348, 22.191], [8.247, 6.094, 23.291], [0.753, 4.378, 20.022], [7.411, 2.551, 19.563], [0.536, 7.93, 20.176], [1.595, 6.274, 19.638], [9.242, 0.86, 16.542], [4.144, 4.344, 23.717], [5.578, 0.843, 22.194], [9.392, 0.847, 23.719], [1.076, 3.866, 17.428], [1.739, 9.596, 21.709], [8.464, 6.288, 17.494], [9.395, 4.346, 23.717], [5.813, 6.068, 18.043], [5.516, 9.596, 18.297], [9.71, 2.599, 21.901], [3.757, 4.473, 16.526], [0.375, 0.788, 20.052], [8.245, 9.594, 23.292], [9.715, 9.599, 21.903], [4.462, 2.594, 21.904], [7.1, 9.519, 19.556], [5.262, 9.889, 15.49], [6.989, 6.096, 21.708], [9.713, 6.096, 21.898], [5.944, 2.549, 18.141], [4.418, 7.703, 18.528], [8.378, 7.958, 19.35], [9.706, 4.572, 17.746], [8.244, 2.596, 23.294], [4.464, 9.593, 21.901], [6.99, 9.59, 21.71], [6.954, 4.348, 23.664], [1.703, 7.845, 23.66], [4.74, 4.331, 18.385], [1.74, 6.093, 21.705], [1.636, 9.587, 19.516], [7.475, 0.267, 14.73], [4.464, 6.094, 21.901], [0.328, 0.849, 22.194], [5.374, 5.536, 14.691], [2.952, 0.728, 19.828], [5.841, 4.307, 20.089], [4.453, 0.915, 18.581], [1.451, 2.49, 19.442], [9.395, 7.844, 23.713], [5.897, 0.893, 20.091], [0.331, 7.845, 22.189], [5.582, 7.843, 22.194], [2.995, 6.093, 23.289], [2.994, 2.595, 23.292], [4.144, 7.843, 23.717], [7.288, 6.216, 19.411], [2.995, 9.592, 23.291], [6.987, 2.594, 21.711], [6.951, 0.844, 23.664], [8.982, 2.08, 15.099], [6.482, 1.669, 12.548], [9.521, 7.824, 17.548], [3.398, 5.755, 18.912], [3.919, 5.972, 15.561], [6.753, 7.932, 14.519], [2.331, 9.256, 15.015], [7.878, 8.878, 17.031], [3.696, 1.042, 16.457], [0.704, 2.237, 14.871], [7.13, 4.709, 14.718], [2.985, 3.072, 14.484], [3.583, 9.677, 16.15], [4.118, 7.514, 16.473], [10.424, 9.429, 18.148], [7.023, 9.303, 15.59], [9.891, 0.778, 18.164], [1.295, 7.788, 14.855], [2.474, 9.321, 11.826], [9.518, 2.58, 18.636], [3.292, 2.819, 18.49], [8.93, 3.992, 15.913], [5.757, 1.265, 14.394], [3.105, 9.441, 17.841]]}, "structure_after_r2SCAN": {"cell_angstrom": [10.5, 10.5, 29.0], "elements": "O O O Si O Si Si Si O O O O O O Si O Si Si O O O O O O Si O Si O O Si Si Si O Si O O O Si Si O O O O O O O O Si O O O Si O Si O O O O O O Si O Si O Si O Si O Si O Si O O O O O O O Hf O O O O O O Hf Hf Hf O Hf O Hf O O Hf O O O O O O O O O O Hf O O Hf O O O O Hf O Hf Hf O O O O Hf O Hf O O Hf O O O Hf Hf O O Hf Hf Hf Hf O Hf Hf O O Hf O Ge O Ge O O O O O Sc O Ge O O Ge Ge Ge O O O O Sc O", "tags": "10100011111111100111100011000101010111110011101110101110000000100111000011211211212212221111122212121121122211221111222221211221111121222221222111111111111111111111111", "positions_angstrom": [[5.99, 7.532, 11.799], [4.009, 0.845, 5.877], [2.198, 1.081, 12.655], [4.506, 9.771, 5.992], [3.148, 3.468, 6.345], [2.521, 4.906, 6.941], [3.249, 4.961, 9.906], [9.249, 2.944, 9.342], [2.399, 6.233, 14.613], [9.725, 5.067, 11.292], [9.144, 1.895, 12.955], [10.338, 9.908, 11.757], [1.732, 5.207, 10.432], [8.03, 6.25, 12.89], [6.042, 0.492, 11.139], [4.399, 2.02, 8.237], [7.486, 9.611, 6.184], [4.158, 2.053, 9.795], [10.422, 7.762, 15.621], [3.183, 0.85, 10.261], [8.081, 8.887, 12.519], [7.993, 0.663, 6.042], [10.472, 0.589, 6.427], [8.596, 8.468, 5.769], [7.172, 7.641, 12.924], [7.12, 5.661, 10.474], [9.773, 7.464, 6.325], [3.448, 8.718, 5.281], [9.188, 4.302, 8.455], [3.158, 0.177, 11.731], [3.411, 1.947, 6.94], [8.151, 5.17, 11.642], [0.634, 7.739, 5.436], [1.794, 2.458, 13.406], [2.069, 1.305, 7.598], [5.836, 9.794, 9.971], [0.764, 7.735, 13.01], [8.786, 9.687, 11.331], [0.61, 4.212, 11.059], [8.17, 2.934, 10.539], [2.666, 6.396, 6.233], [0.243, 10.16, 8.822], [8.808, 8.8, 9.968], [3.555, 3.437, 10.325], [1.168, 3.573, 12.421], [9.349, 5.873, 6.252], [5.64, 1.834, 10.327], [0.968, 8.695, 11.74], [0.727, 7.955, 10.303], [8.902, 1.745, 8.321], [4.738, 0.064, 12.193], [9.834, 4.478, 6.966], [4.384, 5.887, 10.583], [7.896, 2.325, 12.052], [0.223, 2.985, 10.038], [1.863, 9.152, 7.121], [10.144, 7.732, 7.902], [6.03, 9.548, 5.411], [9.42, 3.087, 6.161], [0.948, 4.583, 7.115], [9.185, 1.55, 6.72], [3.348, 5.159, 8.298], [5.794, 6.661, 10.41], [7.209, 9.273, 7.746], [2.166, 7.961, 6.007], [7.804, 0.468, 11.082], [10.245, 8.648, 9.214], [7.614, 3.938, 12.606], [1.078, 0.036, 7.483], [4.611, 9.432, 7.59], [5.838, 8.989, 8.544], [5.655, 7.423, 8.933], [3.188, 7.899, 19.475], [6.089, 7.682, 19.673], [1.95, 4.272, 23.312], [1.442, 1.209, 17.425], [0.524, 6.37, 17.772], [4.389, 0.763, 23.362], [2.489, 2.636, 16.112], [8.5, 4.361, 19.045], [1.985, 2.525, 21.355], [6.941, 2.796, 14.92], [1.949, 0.772, 23.308], [7.202, 7.766, 23.312], [8.523, 0.518, 18.871], [5.827, 4.266, 21.838], [0.578, 4.269, 21.836], [8.495, 6.015, 22.936], [0.956, 4.31, 19.694], [7.657, 2.445, 19.23], [0.794, 7.837, 19.827], [1.847, 6.184, 19.3], [9.485, 0.722, 16.281], [4.392, 4.265, 23.362], [5.826, 0.764, 21.839], [9.639, 0.768, 23.364], [1.313, 3.794, 17.202], [1.987, 9.517, 21.354], [8.663, 6.203, 17.242], [9.642, 4.267, 23.362], [6.04, 5.968, 17.656], [5.714, 9.526, 17.899], [9.958, 2.52, 21.546], [3.932, 4.383, 16.194], [0.618, 0.714, 19.701], [8.493, 9.515, 22.938], [9.963, 9.52, 21.548], [4.71, 2.515, 21.549], [7.342, 9.415, 19.13], [5.341, 9.717, 15.13], [7.237, 6.018, 21.353], [9.961, 6.017, 21.543], [6.186, 2.459, 17.804], [4.636, 7.602, 18.181], [8.652, 7.842, 19.097], [9.932, 4.499, 17.495], [8.492, 2.517, 22.939], [4.711, 9.514, 21.546], [7.238, 9.511, 21.355], [7.201, 4.269, 23.309], [1.951, 7.766, 23.306], [4.973, 4.241, 18.024], [1.988, 6.014, 21.35], [1.888, 9.501, 19.192], [7.49, 0.316, 14.749], [4.712, 6.015, 21.546], [0.576, 0.77, 21.839], [5.486, 5.524, 14.36], [3.198, 0.642, 19.52], [6.056, 4.259, 19.732], [4.675, 0.843, 18.269], [1.689, 2.435, 19.115], [9.643, 7.765, 23.358], [6.13, 0.792, 19.73], [0.578, 7.766, 21.834], [5.83, 7.764, 21.839], [3.242, 6.014, 22.934], [3.241, 2.516, 22.937], [4.391, 7.764, 23.362], [7.493, 6.107, 19.088], [3.243, 9.513, 22.936], [7.235, 2.515, 21.356], [7.198, 0.766, 23.309], [9.04, 2.019, 14.963], [6.475, 1.635, 12.534], [9.73, 7.738, 17.359], [3.645, 5.663, 18.582], [4.027, 5.892, 15.24], [6.976, 7.824, 14.51], [2.398, 9.175, 14.773], [8.019, 8.854, 16.931], [3.956, 0.982, 16.09], [0.815, 2.242, 14.716], [7.259, 4.713, 14.597], [3.15, 2.897, 14.175], [3.713, 9.575, 15.836], [4.218, 7.418, 16.168], [10.662, 9.348, 17.884], [7.104, 9.275, 15.496], [10.15, 0.684, 17.888], [1.374, 7.696, 14.664], [2.489, 9.225, 11.692], [9.75, 2.492, 18.318], [3.531, 2.73, 18.176], [9.09, 3.938, 15.713], [5.73, 1.304, 14.415], [3.294, 9.385, 17.531]]}, "run_times": ["melt and quench of 2 cells with the learned potential PET-MAD, 64 runs (167 atoms): 2,068 to 11,118 s each on 4 vCPUs (AMD EPYC, Intel Xeon).", "r²SCAN relaxation, 128 runs (167 atoms): 99 to 1,210 s each on 16 vCPUs (AMD EPYC, Intel Xeon).", "HSE06 single point, 4 runs (167 atoms): 429 to 736 s each on 16 vCPUs (AMD EPYC)."]}